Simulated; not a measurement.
{"formula": "BaAg2SiSe4", "space_group": "I-42m", "property": "Seebeck coefficient against doping and temperature", "of": {"carriers": "holes"}, "method": {"name": "Boltzmann equation at a constant relaxation time, on HSE06's bands with spin–orbit coupling, as our own script fitted them to its levels and r²SCAN's", "program": "The DFT code and BoltzTraP2 26.3.1", "known_error": "In our tests on 16 doped crystals with gaps under 1 eV in r²SCAN, it missed 66 measured coefficients by 20 μV/K in the median, and nine in ten by under 70."}, "notes": ["BoltzTraP2 interpolated the bands from 92 k-points that symmetry leaves distinct, and misses further points near the edges by about 1 meV.", "Each mass is that of one parabolic band with as many holes and the same conductivity or Seebeck coefficient.", "The values without an axis are for grains of all orientations side by side.", "While one sign of carrier conducts, the coefficient depends on how the relaxation time changes with energy, and not on its length. The second set of values has scattering in proportion to the density of states, which in doped crystals missed measurements by more, nearly always falling short, and sometimes had the wrong sign.", "Doping only moves the Fermi level in the static crystal's bands, which is crude at 10²¹ per cm³. Phonon drag and polarons are left out, and whether the crystal can be so doped or so heated isn't calculated.", "The remaining notes are on the crystal's structure and ground state.", "r²SCAN+rVV10 puts Cu's and Ag's filled d levels too high, so such a compound's gap is typically 0.6 to 1.1 eV too narrow, and can close."], "caution": "Some of these results are doubtful; see the notes after them.", "values": {"net_doping_per_cm3": [1e+18, 1e+19, 1e+20, 1e+21], "seebeck_coefficient_microvolt_per_K": {"300 K": [383, 194, 60, null], "600 K": [474, 279, 112, null], "900 K": [531, 335, 157, null]}, "seebeck_coefficient_with_scattering_by_density_of_states_microvolt_per_K": {"300 K": [333, 150, 33, null], "600 K": [420, 228, 67, null], "900 K": [470, 275, 98, null]}, "seebeck_coefficient_by_axis_microvolt_per_K": {"a": {"300 K": [383, 194, 60, null], "600 K": [474, 280, 112, null], "900 K": [531, 335, 156, null]}, "c": {"300 K": [381, 193, 59, null], "600 K": [473, 278, 111, null], "900 K": [531, 336, 160, null]}}, "conductivity_over_relaxation_time_1e18_per_ohm_m_s": {"300 K": [0.067, 0.66, 6.0, null], "600 K": [0.063, 0.63, 5.8, null], "900 K": [0.059, 0.58, 5.4, null]}, "conductivity_over_relaxation_time_by_axis_1e18_per_ohm_m_s": {"a": {"300 K": [0.078, 0.77, 7.1, null], "600 K": [0.074, 0.74, 6.8, null], "900 K": [0.069, 0.69, 6.4, null]}, "c": {"300 K": [0.044, 0.43, 3.9, null], "600 K": [0.041, 0.41, 3.7, null], "900 K": [0.038, 0.38, 3.5, null]}}, "undoped_seebeck_coefficient_microvolt_per_K": {"600 K": -412, "900 K": -287}, "undoped_seebeck_coefficient_with_scattering_by_density_of_states_microvolt_per_K": {"600 K": -831, "900 K": -580}, "undoped_seebeck_coefficient_by_axis_microvolt_per_K": {"a": {"600 K": -407, "900 K": -285}, "c": {"600 K": -431, "900 K": -292}}, "undoped_conductivity_over_relaxation_time_1e18_per_ohm_m_s": {"600 K": 1.9e-05, "900 K": 0.0017}, "undoped_conductivity_over_relaxation_time_by_axis_1e18_per_ohm_m_s": {"a": {"600 K": 2.2e-05, "900 K": 0.002}, "c": {"600 K": 1.2e-05, "900 K": 0.0011}}, "undoped_carriers_of_each_sign_per_cm3": {"600 K": 93000000000000.0, "900 K": 8900000000000000.0}, "fermi_level_below_the_valence_band_top_eV": {"300 K": [-0.05, 0.02, 0.17, null], "600 K": [-0.16, -0.03, 0.16, null], "900 K": [-0.29, -0.1, 0.13, null]}, "conductivity_mass_in_electron_masses": {"300 K": [0.42, 0.43, 0.47, null], "600 K": [0.45, 0.45, 0.49, null], "900 K": [0.48, 0.48, 0.52, null]}, "seebeck_mass_in_electron_masses": {"300 K": [0.42, 0.42, 0.44, null], "600 K": [0.43, 0.43, 0.44, null], "900 K": [0.45, 0.45, 0.47, null]}, "highest_power_factor_over_relaxation_time_1e10_W_per_m_K2_s": {"300 K": 2.7, "600 K": 8.2, "900 K": 18}, "doping_at_that_power_factor_per_cm3": {"300 K": 2e+19, "600 K": 7e+20, "900 K": 8e+20}, "seebeck_coefficient_at_that_power_factor_microvolt_per_K": {"300 K": 136, "600 K": 54, "900 K": 77}, "with_a_coefficient_of_at_least_100_microvolt_per_K": {"highest_power_factor_over_relaxation_time_1e10_W_per_m_K2_s": {"600 K": 7.4, "900 K": 14}, "doping_at_that_power_factor_per_cm3": {"600 K": 7e+19, "900 K": 3e+20}, "seebeck_coefficient_at_that_power_factor_microvolt_per_K": {"600 K": 135, "900 K": 100}}, "gap_of_these_bands_eV": 1.21}, "structure": {"cell": {"a": 7.073, "c": 8.221}, "sites": [["Ag", "4d", 0, 0.5, 0.25], ["Ba", "2a", 0, 0, 0], ["Si", "2b", 0, 0, 0.5], ["Se", "8i", 0.1887, 0.1887, 0.3458]], "relaxed_in": "r²SCAN+rVV10", "starting_structure": "a calculated one from the Open Quantum Materials Database"}, "ground_state": {"method": "r²SCAN+rVV10", "program": "dft", "energy_above_hull_meV_per_atom": 0, "magnetic_order": "none"}, "notes_on_the_results": {"notes": ["The bands are r²SCAN's, corrected by a fit to HSE06's own levels at 39 k-points. Near the edges the fit misses a point that is left out of it by about 1 meV, on average.", "The bands have a gap of 1.21 eV, against a gap of 0.71 eV in r²SCAN with spin–orbit coupling.", "Within 0.3 eV of their top, the valence bands have maxima at the zone-boundary point k = (0, 0, 1) (one valley). Here k is in the reciprocal axes of the conventional cell. Valleys with a barrier of under 15 meV between them count as one.", "The undoped values hang on the gap, and the coefficient above all on the assumption that electrons and holes have the same relaxation time. At 600 and 900 K they hold only for a perfect crystal, since a real one's defects can outnumber so few carriers. At 600 K the coefficient can be tens of μV/K off, since the sums count no state over 18 kT from the Fermi level. At 300 K the gap is too wide for the sums to give them.", "A null Seebeck coefficient at one doping is where the Fermi level would lie over 0.5 eV beyond the gap, which wasn't calculated.", "The highest power factor is sought among the dopings of 10¹⁷ to 10²¹ per cm³ that give the coefficient the carriers' own sign, and leave the Fermi level within 0.5 eV of the gap. At 600 and 900 K it is still rising at one of those limits. At 600 and 900 K its coefficient is under 100 μV/K in size, so the carriers' own conduction of heat would leave a poor thermoelectric."]}, "run_times": {"this_property": ["r²SCAN single point, 2 runs (8 atoms): 7 s (75 k-points) and 13 s (192 k-points) on 4 vCPUs (AMD EPYC).", "r²SCAN single point with band energies, 2 runs (8 atoms, 5×5×5 k-mesh): 11 s (bands at 6 k-points) and 25 s (bands at 66 k-points) on 4 vCPUs (AMD EPYC).", "r²SCAN+SOC single point with band energies, 5 runs (8 atoms, 5×5×5 k-mesh): from 12 s (bands at 5 k-points) to 30 s (bands at 55 k-points) on 16 vCPUs (AMD EPYC), summing to 1.8 min.", "Gaussian-process model of a hybrid's correction to the bands, 3 runs: 1 to 2 s each on 4 vCPUs (AMD EPYC), summing to 4 s.", "HSE06+SOC single point with band energies, 2 runs (8 atoms, 16 k-points, light settings): 4.0 min (bands at 19 k-points) and 6.0 min (bands at 15 k-points) on 16 vCPUs (AMD EPYC).", "BoltzTraP2, band interpolation and Boltzmann transport (8 atoms, 6 bands, 92 irreducible k-points): 8 s on 4 vCPUs (AMD EPYC).", "BoltzTraP2, band interpolation and search for valleys (8 atoms, 6 bands, 92 irreducible k-points): 7 s on 4 vCPUs (AMD EPYC).", "Together these used 3.2 vCPU-hours."]}}